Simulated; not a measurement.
{"formula": "Ba3P14", "space_group": "P2_1/c", "property": "Seebeck coefficient against doping and temperature", "of": {"carriers": "electrons"}, "method": {"name": "Boltzmann equation at a constant relaxation time, on HSE06's bands with spin–orbit coupling, as our own script fitted them to its levels and r²SCAN's", "program": "The DFT code and BoltzTraP2 26.3.1", "known_error": "In our only tests with gaps over 1 eV in r²SCAN, on three oxides and TiCoSb, whose gaps reach 2.2 eV, it fell short of all 14 measured coefficients, typically by a third. Our checks add no k-points between the lines that a note describes, so a value can occasionally be off by several times what they show, above all where many bands cross near an edge, as in a supercell."}, "notes": ["Each mass is that of one parabolic band with as many electrons and the same conductivity or Seebeck coefficient.", "The values without an axis are for grains of all orientations side by side. In so low a symmetry the axes are the conductivity's principal ones, which are found anew at each doping and temperature.", "While one sign of carrier conducts, the coefficient depends on how the relaxation time changes with energy, and not on its length. The second set of values has scattering in proportion to the density of states, which in doped crystals missed measurements by more, nearly always falling short, and sometimes had the wrong sign.", "The highest power factor is sought among the dopings of 10¹⁷ to 10²¹ per cm³ that give the coefficient the carriers' own sign, and leave the Fermi level within 0.5 eV of the gap.", "Doping only moves the Fermi level in the static crystal's bands, which is crude at 10²¹ per cm³. Phonon drag and polarons are left out, and whether the crystal can be so doped or so heated isn't calculated.", "The remaining notes are on the crystal's structure and ground state.", "The gap in r²SCAN is typically 20 to 30% too narrow, by our tests."], "structure": {"cell": {"a": 6.563, "b": 13.136, "c": 12.097, "beta": 122.28}, "sites": [["Ba", "2a", 0, 0, 0], ["Ba", "4e", 0.1783, 0.1518, 0.3841], ["P", "4e", 0.0534, 0.1512, 0.6494], ["P", "4e", 0.263, 0.2247, 0.1431], ["P", "4e", 0.2807, 0.011, 0.686], ["P", "4e", 0.296, 0.0864, 0.8557], ["P", "4e", 0.3732, 0.7141, 0.7258], ["P", "4e", 0.3884, 0.6815, 0.5525], ["P", "4e", 0.4083, 0.5632, 0.8142]], "relaxed_in": "r²SCAN", "starting_structure": "a measured one from the Crystallography Open Database"}, "values": {"net_doping_per_cm3": [1e+18, 1e+19, 1e+20, 1e+21], "seebeck_coefficient_microvolt_per_K": {"300 K": [-547, -353, -188, -60], "600 K": [-670, -473, -280, -107], "900 K": [-723, -524, -328, -140]}, "seebeck_coefficient_with_scattering_by_density_of_states_microvolt_per_K": {"300 K": [-456, -260, -84, -15], "600 K": [-572, -374, -184, -43], "900 K": [-641, -443, -249, -79]}, "seebeck_coefficient_by_axis_microvolt_per_K": {"best conducting": {"300 K": [-550, -357, -200, -59], "600 K": [-676, -478, -285, -105], "900 K": [-722, -524, -326, -135]}, "second": {"300 K": [-537, -341, -167, -59], "600 K": [-659, -461, -271, -111], "900 K": [-723, -525, -330, -150]}, "third": {"300 K": [-558, -363, -189, null], "600 K": [-673, -475, null, null], "900 K": [null, null, null, null]}}, "conductivity_over_relaxation_time_1e18_per_ohm_m_s": {"300 K": [0.035, 0.34, 3.1, 21], "600 K": [0.023, 0.23, 2.2, 16], "900 K": [0.017, 0.17, 1.6, 13]}, "conductivity_over_relaxation_time_by_axis_1e18_per_ohm_m_s": {"best conducting": {"300 K": [0.05, 0.49, 4.5, 33], "600 K": [0.035, 0.35, 3.4, 26], "900 K": [0.026, 0.26, 2.5, 20]}, "second": {"300 K": [0.034, 0.33, 2.8, 16], "600 K": [0.02, 0.2, 1.9, 13], "900 K": [0.014, 0.14, 1.4, 11]}, "third": {"300 K": [0.02, 0.2, 1.9, null], "600 K": [0.014, 0.14, null, null], "900 K": [null, null, null, null]}}, "fermi_level_above_the_conduction_band_bottom_eV": {"300 K": [-0.1, -0.03, 0.04, 0.15], "600 K": [-0.27, -0.15, -0.03, 0.13], "900 K": [-0.48, -0.3, -0.11, 0.09]}, "conductivity_mass_in_electron_masses": {"300 K": [0.81, 0.82, 0.91, 1.4], "600 K": [1.2, 1.2, 1.3, 1.7], "900 K": [1.7, 1.7, 1.7, 2.2]}, "seebeck_mass_in_electron_masses": {"300 K": [1.5, 1.5, 1.9, 2.0], "600 K": [2.0, 2.0, 2.0, 2.0], "900 K": [2.0, 2.0, 2.0, 1.9]}, "highest_power_factor_over_relaxation_time_1e10_W_per_m_K2_s": {"300 K": 14, "600 K": 24, "900 K": 28}, "doping_at_that_power_factor_per_cm3": {"300 K": 3e+20, "600 K": 4e+20, "900 K": 6e+20}, "seebeck_coefficient_at_that_power_factor_microvolt_per_K": {"300 K": -127, "600 K": -174, "900 K": -186}, "gap_of_these_bands_eV": 2.44}, "ground_state": {"method": "r²SCAN", "program": "dft", "energy_above_hull_meV_per_atom": 0, "magnetic_order": "none"}, "notes_on_the_results": {"notes": ["The bands are r²SCAN's, corrected by a fit to HSE06's own levels at 33 k-points. Near the edges the fit misses a point that is left out of it by about 5 meV, on average.", "The bands have a gap of 2.44 eV, against a gap of 2.00 eV in r²SCAN with spin–orbit coupling.", "The sums count the calculated bands' states within 1.2 eV of the band edges, with BoltzTraP2's limit on the Fermi function's argument (fd._FD_XMAX) set to 60. For the second set, our script finds the mean squared velocity at each energy in bins of 0.005 meV, on up to eight randomly shifted k-meshes.", "BoltzTraP2 interpolated the bands from 315 k-points that symmetry leaves distinct, and misses further points near the edges by about 5 meV. The crystal's lattice planes lie up to 13.1 Å apart, so each k-point near a band edge was put on a line of 12 across the zone, at right angles to those planes. As a check, the sums were repeated with lines of half as many, and with a Fourier series that is smoother from one line to the next, each time with other random shifts. That changes the given tables of Seebeck coefficients and conductivities by 5% or less, with a coefficient's size taken as at least 86 μV/K and at most 500. Any that it changes by over 5%, or doesn't give, is null, as is an axis's coefficient wherever its conductivity is. So is any mass or power factor that rests on one, or itself changes by over 10%, or whose best doping isn't settled."]}, "run_times": {"this_property": ["r²SCAN+SOC single point with band energies, 6 runs (34 atoms, 12 k-points): from 22 s (bands at 3 k-points) to 2.0 min (bands at 51 k-points) on 16 vCPUs (AMD EPYC), summing to 7.0 min.", "Gaussian-process model of a hybrid's correction to the bands, 3 runs: 1 to 2 s each on 4 vCPUs (Intel Xeon), summing to 4 s.", "HSE06+SOC single point with band energies, 3 runs (34 atoms, 4 k-points, light settings): from 2.3 min to 3.3 min (both of those: bands at 9 k-points) on 32 vCPUs (AMD EPYC), summing to 8.9 min.", "r²SCAN+SOC single point with band energies, 3 runs (34 atoms, 12 k-points): from 1.9 min (bands at 56 k-points) to 6.2 min (bands at 57 k-points) on 16 vCPUs (Intel Xeon), summing to 12 min.", "BoltzTraP2, band interpolation and Boltzmann transport, 3 runs (34 atoms, 32 bands): from 27 s (315 irreducible k-points) to 29 s (252 irreducible k-points) on 4 vCPUs (Intel Xeon), summing to 84 s.", "Together these used 9.9 vCPU-hours."]}}